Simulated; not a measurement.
{"formula": "SrF4", "space_group": "C2/m", "property": "Seebeck coefficient against doping and temperature", "of": {"carriers": "holes"}, "method": {"name": "Boltzmann equation at a constant relaxation time, on HSE06's bands with spin–orbit coupling, as our own script fitted them to its levels and r²SCAN's", "program": "The DFT code and BoltzTraP2 26.3.1", "known_error": "In our only tests with gaps over 1 eV in r²SCAN, on three oxides and TiCoSb, whose gaps reach 2.2 eV, it fell short of all 14 measured coefficients, typically by a third."}, "notes": ["BoltzTraP2 interpolated the bands from 687 k-points that symmetry leaves distinct, and misses further points near the edges by about 2 meV.", "Each mass is that of one parabolic band with as many holes and the same conductivity or Seebeck coefficient.", "While one sign of carrier conducts, the coefficient depends on how the relaxation time changes with energy, and not on its length. The second set of values has scattering in proportion to the density of states, which in doped crystals missed measurements by more, nearly always falling short, and sometimes had the wrong sign.", "Doping only moves the Fermi level in the static crystal's bands, which is crude at 10²¹ per cm³. Phonon drag and polarons are left out, and whether the crystal can be so doped or so heated isn't calculated.", "The remaining notes are on the crystal's structure and ground state.", "The gap of a halide in r²SCAN is typically 25 to 35% too narrow, by our tests."], "caution": "Some of these results are doubtful; see the notes after them.", "structure": {"cell": {"a": 7.038, "b": 4.04, "c": 5.412, "beta": 116.79}, "sites": [["Sr", "2a", 0, 0, 0], ["F", "4i", 0.2731, 0, 0.8331], ["F", "4i", 0.4336, 0, 0.5798]], "relaxed_in": "r²SCAN", "starting_structure": "a calculated one from the Open Quantum Materials Database"}, "values": {"net_doping_per_cm3": [1e+18, 1e+19, 1e+20, 1e+21], "seebeck_coefficient_microvolt_per_K": {"300 K": [741, 543, 349, 181], "600 K": [839, 640, 442, 248], "900 K": [869, 670, 472, 274]}, "seebeck_coefficient_with_scattering_by_density_of_states_microvolt_per_K": {"300 K": [638, 440, 248, 98], "600 K": [769, 570, 374, 193], "900 K": [828, 629, 431, 239]}, "seebeck_coefficient_by_axis_microvolt_per_K": {"best conducting": {"300 K": [743, 545, 351, 182], "600 K": [839, 640, 442, 248], "900 K": [867, 669, 470, 272]}, "second": {"300 K": [708, 511, 317, 158], "600 K": [838, 640, 442, 255], "900 K": [889, 690, 492, 297]}, "third": {"300 K": [723, 526, 333, 170], "600 K": [841, 643, 446, 255], "900 K": [895, 697, 499, 303]}}, "conductivity_over_relaxation_time_1e18_per_ohm_m_s": {"300 K": [0.022, 0.22, 2.2, 21], "600 K": [0.019, 0.19, 1.9, 18], "900 K": [0.016, 0.16, 1.6, 15]}, "conductivity_over_relaxation_time_by_axis_1e18_per_ohm_m_s": {"best conducting": {"300 K": [0.062, 0.61, 6.1, 58], "600 K": [0.053, 0.53, 5.2, 51], "900 K": [0.044, 0.44, 4.4, 43]}, "second": {"300 K": [0.0035, 0.035, 0.34, 2.7], "600 K": [0.0025, 0.025, 0.25, 2.4], "900 K": [0.0022, 0.022, 0.22, 2.2]}, "third": {"300 K": [0.0017, 0.017, 0.17, 1.5], "600 K": [0.0013, 0.013, 0.13, 1.3], "900 K": [0.0012, 0.012, 0.12, 1.2]}}, "fermi_level_below_the_valence_band_top_eV": {"300 K": [-0.15, -0.09, -0.03, 0.05], "600 K": [-0.37, -0.25, -0.13, 0.0], "900 K": [-0.61, -0.43, -0.25, -0.07]}, "conductivity_mass_in_electron_masses": {"300 K": [1.3, 1.3, 1.3, 1.4], "600 K": [1.5, 1.5, 1.5, 1.5], "900 K": [1.8, 1.8, 1.8, 1.8]}, "seebeck_mass_in_electron_masses": {"300 K": [6.8, 6.8, 7.0, 8.1], "600 K": [7.2, 7.2, 7.2, 7.2], "900 K": [6.1, 6.1, 6.1, 5.9]}, "highest_power_factor_over_relaxation_time_1e10_W_per_m_K2_s": {"300 K": 68, "600 K": 110, "900 K": 110}, "doping_at_that_power_factor_per_cm3": {"300 K": 1e+21, "600 K": 1e+21, "900 K": 1e+21}, "seebeck_coefficient_at_that_power_factor_microvolt_per_K": {"300 K": 181, "600 K": 248, "900 K": 274}, "gap_of_these_bands_eV": 3.76}, "ground_state": {"method": "r²SCAN", "program": "dft", "energy_above_hull_meV_per_atom": 78, "magnetic_order": "none"}, "notes_on_the_results": {"notes": ["The bands are r²SCAN's, corrected by a fit to HSE06's own levels at 92 k-points. Near the edges the fit misses a point that is left out of it by about 16 meV, on average.", "The bands have a gap of 3.76 eV, against a gap of 2.46 eV in r²SCAN with spin–orbit coupling.", "Within 0.3 eV of their top, the valence bands have maxima at the zone-boundary point k = (0, 0, 0.5) (one valley) and at the zone-boundary point k = (1, 0, 0) (one valley, 0.27 eV lower). Here k is in the reciprocal axes of the conventional cell. Valleys with a barrier of under 15 meV between them count as one.", "The values without an axis are for grains of all orientations side by side. In so low a symmetry the axes are the conductivity's principal ones, which are found anew at each doping and temperature. It can conduct under 5% as well along the second and along the third as it does at best, so the coefficient there is of little use.", "The highest power factor is sought among the dopings of 10¹⁷ to 10²¹ per cm³ that give the coefficient the carriers' own sign, and leave the Fermi level within 0.5 eV of the gap. At 300, 600 and 900 K it is still rising at one of those limits.", "The remaining notes are on the crystal's structure and ground state.", "The crystal's relaxation began in space group P-1 with 10 atoms in the primitive cell, and ended within 0.03 Å of the higher symmetry of space group C2/m."]}, "run_times": {"this_property": ["r²SCAN+SOC single point with band energies, 4 runs (5 atoms, 144 k-points): from 9 s (bands at 152 k-points) to 13 s (bands at 299 k-points) on 16 vCPUs (Intel Xeon), summing to 41 s.", "r²SCAN+SOC single point with band energies, 2 runs (5 atoms, 144 k-points): 7 s (bands at 24 k-points) and 15 s (bands at 59 k-points) on 4 vCPUs (Intel Xeon).", "Gaussian-process model of a hybrid's correction to the bands, 4 runs: 3 to 5 s each on 4 vCPUs (AMD EPYC), summing to 16 s.", "HSE06+SOC single point with band energies, 3 runs (5 atoms, 75 k-points, light settings): from 21 s (bands at 20 k-points) to 34 s (bands at 28 k-points) on 16 vCPUs (Intel Xeon), summing to 81 s.", "BoltzTraP2, band interpolation and Boltzmann transport (5 atoms, 6 bands, 687 irreducible k-points): 21 s on 4 vCPUs (AMD EPYC).", "BoltzTraP2, band interpolation and search for valleys (5 atoms, 6 bands, 687 irreducible k-points): 11 s on 4 vCPUs (AMD EPYC).", "Together these used 37 vCPU-minutes."]}}